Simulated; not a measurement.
{"title": "SiH₄(g) → SiH₃* + H*, at the two atoms of one dimer (bare Ge and bare Ge) on Ge(001)-2×1, strained by −3.0% in its plane", "sort": "dissociative adsorption", "process": "epitaxy on Ge from the vapour, or its doping, pretreatment or contamination", "equation": "SiH₄(g) → SiH₃* + H*", "surface": "Ge(001)-2×1, strained by −3.0% in its plane: rows of dimers, eight to a cell. It is clean. The site is the two atoms of one dimer (Ge and Ge), which are bare. In the equation, * marks a group on the surface.", "molecules": ["silane"], "series": [{"series": "dissociative adsorption, as the strain changes (reaction: SiH₄(g) → SiH₃* + H*; crystal: Ge; face: (001)-2×1; cover of the other sites: none; at the two atoms of one dimer (bare Ge and bare Ge))", "what_changes": "the strain", "here": "strained by −3.0% in its plane"}, {"series": "dissociative adsorption, as the crystal changes (reaction: SiH₄(g) → SiH₃* + H*; face: (001)-2×1; cover of the other sites: none; site: the two atoms of one dimer; strain: strained by −3.0% in its plane)", "what_changes": "the crystal", "here": "Ge, at the two atoms of one dimer (bare Ge and bare Ge)"}, {"series": "dissociative adsorption, as the reaction changes (crystal: Ge; face: (001)-2×1; cover of the other sites: none; strain: strained by −3.0% in its plane; at the two atoms of one dimer (bare Ge and bare Ge))", "what_changes": "the reaction", "here": "SiH₄(g) → SiH₃* + H*"}], "method": {"slab": "The slab has 7 atomic layers, and was built, before its strain, at the bulk's r²SCAN+rVV10 lattice constants. Its lowest two layers are held, as is the underside's ending of H. The top's reconstruction and cover were chosen, and weren't tested against others. For this record DFT relaxed all but the 64 held atoms of the slab's 144 (Ge₁₁₂H₃₂), in a periodic cell of 15.52 by 15.52 Å at 90° (2.41 nm²) that is 25 Å high.", "dft": "Plane-wave PAW DFT in our DFT code, with a cutoff of 510 eV (around which the plane waves fade out), the single k-point (0.25, 0.25), Gaussian smearing of 0.02 eV and a dipole correction. Each gas is one molecule in a box, at the same cutoff. Structures were converged on r²SCAN+rVV10's own forces, to 0.03 eV/Å unless a doubt says otherwise, by our optimiser, in which a learned potential only chooses the next point. Each energy is then a single point with a search for lower electronic states, magnetic ones included. The values in HSE06-D3(BJ), rev-vdW-DF2 and RPBE are such single points on r²SCAN+rVV10's structures, and not those methods' own minima or saddles. RPBE has no dispersion term, so can put a state that dispersion binds, as it does a large adsorbed molecule, far too high.", "search": "Paths were searched with the potential PET-MAD (PET-MAD-S 1.6, learned from r²SCAN without spin), with D3(BJ) added. From 2 choices of reacting atoms it relaxed 207 poses with the bonds half made, tried to climb from 22 of them to saddles, and drove the bonds from 52 other starts, and found 15 paths, repeats included. Some of those tries were on this slab with its other bare atoms of group IV capped by H, since the potential can let them catch the fragments. A saddle from there was only a first guess on the bare slab. 3 of the lowest paths were then tried in DFT. The record gives one that runs downhill from the gas if there is one, and otherwise the lowest, preferring those without side reactions. Each saddle has a negative curvature in DFT, and was followed down on both sides. A lower path, or another reaction altogether, may exist. Any barrier between the gas and the path's start wasn't searched for in DFT.", "zero_point_terms": "They are harmonic, from the vibrations of 11 atoms at and around the reacting bonds, with all the others held. Each is for r²SCAN+rVV10's own states, and needn't suit a method whose value is between others.", "warnings": "The optimiser's points go through the program's interface for dynamics, which can warn of a trajectory's energy whenever the search jumps to an unrelated structure. A real change of electronic state at a given structure shows against its single point, and is then listed as a doubt."}, "known_errors": ["This sort of step missed our check against measurements. Against 3 measured activation energies of hydrides' and HCl's sticking on Si(001) and Ge(001), with zero-point terms added and the lowest of our mechanisms for each, r²SCAN+rVV10 was off by 0.33 eV on average (98% of their mean size), and too low in each. On the same structures the error was 0.26 eV (77%) in HSE06-D3(BJ), 0.21 eV (62%) in rev-vdW-DF2, 0.19 eV (57%) in RPBE. An apparent activation energy of sticking is only a rough measure of the saddle's energy from the gas.", "In 94 random steps of this kind, a second search with two to four times the tries found a path more than 0.1 eV lower, or one with no barrier, in 6, where barriers averaged 1.0 eV. Six slower ones hadn't ended, and neither search can find a mechanism that wasn't among its routes.", "On our structures, mostly of non-metals, VASP's single points repeated 133 of r²SCAN+rVV10's barriers to 0.008 eV on average (1% of their mean size), and 159 reaction energies to 0.012 eV (1%). A finer k-mesh moved such values by under 0.01 eV on average (under 1%), and by 0.17 eV at most.", "Energies are electronic ones, extrapolated to no smearing, with no zero-point, thermal or entropy terms and no spin–orbit coupling. They hold for this slab and coverage, and the slab's size wasn't varied for this case."], "reacting_bonds": {"site_and_mechanism": "SiH₃ goes to a surface Ge atom and H to the other", "bonds_to_form": ["Si145–Ge12", "H146–Ge11"], "bonds_to_break": ["Si145–H146"]}, "outcome": "One saddle was found on the path.", "values": [{"quantity": "barrier", "definition": "The energy of the saddle less that of the path's start.", "eV": {"r²SCAN+rVV10": 0.6, "HSE06-D3(BJ)": 0.69, "rev-vdW-DF2": 0.74, "RPBE": 0.75}, "agreement": "The slab's 3 methods with dispersion span 0.14 eV, or 23% of r²SCAN+rVV10's value.", "zero_point_term_to_add_eV": {"r²SCAN+rVV10": -0.04}}, {"quantity": "saddle's energy from the gas", "definition": "The energy of the saddle less that of the reactants apart. It's negative where the saddle lies below the gas's level.", "eV": {"r²SCAN+rVV10": 0.27, "HSE06-D3(BJ)": 0.26, "rev-vdW-DF2": 0.48, "RPBE": 0.85}, "agreement": "The slab's 3 methods with dispersion agree on the sign, and span 0.22 eV, or 81% of r²SCAN+rVV10's value. RPBE, without dispersion, has the same sign as r²SCAN+rVV10.", "zero_point_term_to_add_eV": {"r²SCAN+rVV10": -0.01}}, {"quantity": "reverse barrier", "definition": "The energy of the saddle less that of the path's end.", "eV": {"r²SCAN+rVV10": 1.79, "HSE06-D3(BJ)": 1.85, "rev-vdW-DF2": 1.61, "RPBE": 1.62}, "agreement": "The slab's 3 methods with dispersion span 0.24 eV, or 13% of r²SCAN+rVV10's value.", "zero_point_term_to_add_eV": {"r²SCAN+rVV10": -0.05}}, {"quantity": "largest rise", "definition": "Each method's own largest rise from one state to a later one, between the reactants and the products, among the states that it calculated. In r²SCAN+rVV10 it's from the path's start to the saddle.", "eV": {"r²SCAN+rVV10": 0.6, "HSE06-D3(BJ)": 0.69, "rev-vdW-DF2": 0.74, "RPBE": 0.85}, "agreement": "The slab's 3 methods with dispersion span 0.14 eV, or 23% of r²SCAN+rVV10's value.", "zero_point_term_to_add_eV": {"r²SCAN+rVV10": -0.04}}, {"quantity": "adsorption energy", "definition": "The energy of the path's start less that of the reactants apart. It's negative where the gas binds, before it reacts. Only places near the reacting sites were searched.", "eV": {"r²SCAN+rVV10": -0.34, "HSE06-D3(BJ)": -0.42, "rev-vdW-DF2": -0.26, "RPBE": 0.1}, "agreement": "The slab's 3 methods with dispersion agree on the sign, and span 0.16 eV, or 47% of r²SCAN+rVV10's value. RPBE, without dispersion, has the opposite sign to r²SCAN+rVV10.", "zero_point_term_to_add_eV": {"r²SCAN+rVV10": 0.03}}, {"quantity": "reaction energy", "definition": "The energy of the path's end less that of the reactants apart. It's negative where the step releases energy. The product is the minimum in which this path ends, and may not be the lowest.", "eV": {"r²SCAN+rVV10": -1.52, "HSE06-D3(BJ)": -1.59, "rev-vdW-DF2": -1.13, "RPBE": -0.77}, "agreement": "The slab's 3 methods with dispersion agree on the sign, and span 0.46 eV, or 30% of r²SCAN+rVV10's value. RPBE, without dispersion, has the same sign as r²SCAN+rVV10.", "zero_point_term_to_add_eV": {"r²SCAN+rVV10": 0.04}}], "rate_constants": {"about": "log₁₀ of rates in s⁻¹ over one saddle at one site, by harmonic transition-state theory. Each takes its method's energies, and r²SCAN+rVV10's quantum vibrations of the atoms that the zero-point terms cover, with those under 50 cm⁻¹ raised to that. The spread is that of the methods with dispersion. It isn't the whole error, since tunnelling, other paths, anharmonic motion and the other atoms' entropy are left out. None is given where a barrier is too low for the theory, or from a molecule that the method binds by under 3kT. They haven't been checked against measurements, and aren't rates of growth or etching.", "tables": [{"of": "From the gas over the saddle. It's for a free site and an ideal gas at 1 Torr, and holds while adsorbed molecules mostly desorb again. None is given where they would mostly fill the site.", "rates": [{"celsius": 300, "log10_per_second": {"r²SCAN+rVV10": 0.5, "HSE06-D3(BJ)": 0.6, "rev-vdW-DF2": -1.3, "RPBE": -4.5}, "spread_in_decades": 1.9}, {"celsius": 400, "log10_per_second": {"r²SCAN+rVV10": 0.9, "HSE06-D3(BJ)": 1.0, "rev-vdW-DF2": -0.6, "RPBE": -3.4}, "spread_in_decades": 1.6}, {"celsius": 500, "log10_per_second": {"r²SCAN+rVV10": 1.3, "HSE06-D3(BJ)": 1.3, "rev-vdW-DF2": -0.1, "RPBE": -2.5}, "spread_in_decades": 1.4}]}, {"of": "From the path's start over the saddle. The molecule can desorb instead, so this doesn't rank gases by how readily they react.", "rates": [{"celsius": 300, "log10_per_second": {"r²SCAN+rVV10": 7.0, "HSE06-D3(BJ)": 6.2, "rev-vdW-DF2": 5.8, "RPBE": null}, "spread_in_decades": 1.2}, {"celsius": 400, "log10_per_second": {"r²SCAN+rVV10": 7.7, "HSE06-D3(BJ)": 7.1, "rev-vdW-DF2": 6.7, "RPBE": null}, "spread_in_decades": 1.0}, {"celsius": 500, "log10_per_second": {"r²SCAN+rVV10": 8.2, "HSE06-D3(BJ)": 7.7, "rev-vdW-DF2": 7.4, "RPBE": null}, "spread_in_decades": 0.8}]}, {"of": "Backwards from the path's end over the saddle.", "rates": [{"celsius": 300, "log10_per_second": {"r²SCAN+rVV10": -2.4, "HSE06-D3(BJ)": -3.0, "rev-vdW-DF2": -0.9, "RPBE": -1.0}, "spread_in_decades": 2.1}, {"celsius": 400, "log10_per_second": {"r²SCAN+rVV10": -0.2, "HSE06-D3(BJ)": -0.6, "rev-vdW-DF2": 1.2, "RPBE": 1.1}, "spread_in_decades": 1.8}, {"celsius": 500, "log10_per_second": {"r²SCAN+rVV10": 1.5, "HSE06-D3(BJ)": 1.1, "rev-vdW-DF2": 2.7, "RPBE": 2.6}, "spread_in_decades": 1.6}]}]}, "states": {"about": "All of these are r²SCAN+rVV10's, unless a key names another method. An atom's number is its place in the cell, and a bonded neighbour is any atom within about 1.3 times the sum of the covalent radii, which at a saddle can be a mere contact. Energies count from the surface before the step, with any arriving gas far away. An imaginary wavenumber is from DFT's curvature along a direction that the optimiser's model gave, so its size is a lower limit. Stiff vibrations are the harmonic ones above 1300 cm⁻¹, of the atoms around the reacting bonds alone. Bader's charges are left out where their basins were doubtful, and on a slab with covalent bonds between like atoms, where their signs can mislead. Löwdin's are on another scale, and are too positive by the electrons that their orbitals miss, as their mean shows. A slab's gap and edges are those of the whole thin slab at its k-points, surface states and underside included, so they aren't the material's own. Those points omit Γ, so they can overstate even the slab's gap, and serve only to compare states. Where a molecule has no bound empty level, its LUMO is a state of its box. The dipole is the whole cell's, and is positive where its positive end is on top.", "in_order": [{"state": "the surface before the step", "is": "a minimum", "bonded_neighbours_Å": {"Ge11": "Ge27 2.41, Ge23 2.41, Ge12 2.52", "Ge12": "Ge24 2.50, Ge28 2.50, Ge11 2.52"}, "loewdin_charges_e": {"Ge11": 0.21, "Ge12": -0.09, "mean of all atoms": 0.03}, "gap_eV": {"r²SCAN+rVV10": 0.78, "HSE06-D3(BJ)": 1.16}, "band_edges_from_the_vacuum_eV": {"r²SCAN+rVV10": {"highest_filled": -5.02, "lowest_empty": -4.24}, "HSE06-D3(BJ)": {"highest_filled": -5.12, "lowest_empty": -3.97}}, "dipole_e_Å": -0.09}, {"state": "the arriving gas", "is": "a molecule of SiH₄", "lengths_Å": {"Si145–H146": 1.48}, "stiff_vibrations_per_cm": [2237, 2242, 2243, 2244], "bonded_neighbours_Å": {"Si145": "H148 1.48, H147 1.48, H146 1.48, H149 1.48", "H146": "Si145 1.48"}, "loewdin_charges_e": {"Si145": 0.56, "H146": -0.08, "mean of all atoms": 0.05}, "homo_lumo_gap_eV": {"r²SCAN+rVV10": 8.81, "HSE06-D3(BJ)": 9.0}}, {"state": "the path's start", "is": "a minimum", "energy_eV": -0.34, "lengths_Å": {"Si145–Ge12": 3.83, "H146–Ge11": 2.0, "Si145–H146": 1.53}, "stiff_vibrations_per_cm": [1930, 2238, 2265, 2275], "bonded_neighbours_Å": {"Ge11": "Ge27 2.43, Ge23 2.43, Ge12 2.55", "Ge12": "Ge24 2.50, Ge28 2.50, Ge11 2.55", "Si145": "H149 1.48, H148 1.48, H147 1.48, H146 1.53", "H146": "Si145 1.53"}, "loewdin_charges_e": {"Ge11": 0.19, "Ge12": -0.12, "Si145": 0.62, "H146": -0.08, "mean of all atoms": 0.03}, "gap_eV": {"r²SCAN+rVV10": 0.8, "HSE06-D3(BJ)": 1.17}, "dipole_e_Å": 0.19}, {"state": "the saddle", "is": "a saddle", "energy_eV": 0.27, "lengths_Å": {"Si145–Ge12": 2.71, "H146–Ge11": 1.67, "Si145–H146": 1.79}, "angles_deg": {"H146–Si145–Ge12": 80, "Si145–H146–Ge11": 122}, "imaginary_wavenumber_per_cm": 307, "stiff_vibrations_per_cm": [1599, 2133, 2181, 2228], "bonded_neighbours_Å": {"Ge11": "H146 1.67, Ge23 2.42, Ge27 2.43, Ge12 2.51", "Ge12": "Ge24 2.45, Ge28 2.45, Ge11 2.51, Si145 2.71", "Si145": "H149 1.48, H148 1.49, H147 1.50, H146 1.79, Ge12 2.71", "H146": "Ge11 1.67, Si145 1.79"}, "loewdin_charges_e": {"Ge11": 0.13, "Ge12": -0.14, "Si145": 0.59, "H146": -0.05, "mean of all atoms": 0.03}, "gap_eV": {"r²SCAN+rVV10": 0.8, "HSE06-D3(BJ)": 1.18}, "dipole_e_Å": -0.02}, {"state": "the path's end", "is": "a minimum", "energy_eV": -1.52, "lengths_Å": {"Si145–Ge12": 2.37, "H146–Ge11": 1.54, "Si145–H146": 4.18}, "stiff_vibrations_per_cm": [2047, 2186, 2209, 2218], "bonded_neighbours_Å": {"Ge11": "H146 1.54, Ge27 2.43, Ge23 2.43, Ge12 2.49", "Ge12": "Si145 2.37, Ge28 2.43, Ge24 2.43, Ge11 2.49", "Si145": "H147 1.48, H149 1.49, H148 1.49, Ge12 2.37", "H146": "Ge11 1.54"}, "loewdin_charges_e": {"Ge11": 0.09, "Ge12": -0.01, "Si145": 0.45, "H146": -0.02, "mean of all atoms": 0.03}, "gap_eV": {"r²SCAN+rVV10": 0.79, "HSE06-D3(BJ)": 1.17}, "dipole_e_Å": -0.04}]}, "structures": {"about": "Positions in Å of the reacting groups and the atoms that hold them, with the vacuum along +z. The slab is periodic in its plane, so two bonded atoms may be printed a cell apart. The minima and saddles are r²SCAN+rVV10's.", "the path's start": "Ge11 8.68 7.76 15.19; Ge12 11.10 7.76 15.98; Ge23 7.84 5.67 14.27; Ge24 11.56 5.97 14.30; Ge27 7.84 9.84 14.28; Ge28 11.56 9.56 14.30; Si145 8.08 7.75 18.34; H146 7.63 7.76 16.89; H147 6.83 7.73 19.14; H148 8.89 6.53 18.55; H149 8.87 8.98 18.57", "the saddle": "Ge11 8.53 7.76 15.26; Ge12 10.99 7.76 15.76; Ge23 7.83 5.66 14.27; Ge24 11.56 5.90 14.27; Ge27 7.83 9.87 14.28; Ge28 11.56 9.63 14.27; Si145 9.60 7.63 18.08; H146 8.25 7.73 16.90; H147 8.37 7.42 18.91; H148 10.44 6.46 18.43; H149 10.11 8.96 18.46", "the path's end": "Ge11 8.39 7.76 15.51; Ge12 10.88 7.77 15.57; Ge23 7.86 5.72 14.31; Ge24 11.56 5.85 14.23; Ge27 7.85 9.80 14.30; Ge28 11.55 9.67 14.22; Si145 12.02 7.85 17.65; H146 7.89 7.77 16.97; H147 11.51 6.80 18.57; H148 13.47 7.62 17.41; H149 11.83 9.18 18.27"}, "run_times": ["relaxations with the learned potential PET-MAD and D3(BJ) (144 atoms): 31 s on 8 vCPUs (Intel Xeon).", "r²SCAN+rVV10 relaxation in our DFT code, with the learned potential PET-MAD choosing the steps, 5 runs (144 to 149 atoms): 119 to 365 s each on 16 vCPUs (AMD EPYC, Intel Xeon, Intel Xeon 6975P-C).", "r²SCAN+rVV10 single point in our DFT code, with a search for lower electronic states, 8 runs (144 to 149 atoms): 209 to 719 s each on 16 vCPUs (AMD EPYC, Intel Xeon).", "search for the step's paths with the learned potential PET-MAD and D3(BJ), 2 runs (149 to 163 atoms): 3,526 to 3,705 s each on 16 vCPUs (AMD EPYC).", "r²SCAN+rVV10 relaxation of a molecule in our DFT code, with the learned potential PET-MAD choosing the steps (5 atoms): 19 s on 8 vCPUs (AMD EPYC).", "r²SCAN+rVV10 single point of a molecule in our DFT code, with a search for lower electronic states (5 atoms): 20 s on 8 vCPUs (AMD EPYC).", "r²SCAN+rVV10 search for saddles and their ends in our DFT code, with the learned potential PET-MAD choosing the steps (149 atoms): 3,913 s on 16 vCPUs (Intel Xeon).", "rev-vdW-DF2 single point of a molecule in our DFT code, with a search for lower electronic states (5 atoms): 10 s on 8 vCPUs (AMD EPYC).", "RPBE single point of a molecule in our DFT code, with a search for lower electronic states (5 atoms): 6 s on 8 vCPUs (AMD EPYC).", "HSE06-D3(BJ) single point of a molecule in our DFT code, with a search for lower electronic states (5 atoms): 15 s on 8 vCPUs (AMD EPYC).", "rev-vdW-DF2 single point in our DFT code, with a search for lower electronic states (144 atoms): 176 s on 16 vCPUs (AMD EPYC).", "RPBE single point in our DFT code, with a search for lower electronic states (144 atoms): 160 s on 16 vCPUs (Intel Xeon).", "a run of our DFT code that needed more memory, 2 runs (144 to 149 atoms): 363 to 552 s each on 16 vCPUs (AMD EPYC).", "HSE06-D3(BJ) single point in our DFT code, with a search for lower electronic states (144 atoms): 1,053 s on 32 vCPUs (Intel Xeon).", "rev-vdW-DF2 single points on 3 structures in our DFT code, with a search for lower electronic states (149 atoms): 710 s on 16 vCPUs (AMD EPYC).", "RPBE single points on 3 structures in our DFT code, with a search for lower electronic states (149 atoms): 383 s on 16 vCPUs (AMD EPYC).", "HSE06-D3(BJ) single points on 3 structures in our DFT code, with a search for lower electronic states (149 atoms): 6,457 s on 32 vCPUs (AMD EPYC 9755).", "r²SCAN+rVV10 force constants by finite differences in our DFT code, 4 runs (144 to 149 atoms): 1,903 to 4,116 s each on 16 vCPUs (AMD EPYC, Intel Xeon).", "r²SCAN+rVV10 force constants by finite differences in our DFT code (5 atoms): 48 s on 8 vCPUs (AMD EPYC)."]}